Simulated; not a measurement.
{"formula": "Tl4PbTe3", "space_group": "I4/mcm", "property": "an insulator's gap by GW with its levels iterated, and r²SCAN's screening held", "method": {"name": "evGW₀, starting from the crystal as relaxed in r²SCAN+rVV10", "program": "VASP 6.6.1; our DFT code", "as_run": ["evGW₀, by VASP on top of our DFT code's G₀W₀, on the structure that r²SCAN+rVV10 relaxed in our DFT code, without spin–orbit coupling or phonons. The levels in G are iterated, while the orbitals and the screening stay r²SCAN's."], "by_quantity": ["band gap, least direct gap: evGW₀"], "in_general": "The quasiparticle levels are put back into the Green's function until they reproduce themselves, while the orbitals and the screening stay r²SCAN's. That suits s and p semiconductors, and fails where r²SCAN's bands are poor. Spin–orbit coupling and phonons are left out. On nine simple solids it missed measured gaps, with phonons' effect removed, by 0.1 eV on average and 0.4 at worst. Our DFT code calculates the first step and VASP the further cycles. Our own scripts extrapolate the first step in plane waves and k-points, add the cycles' change, and interpolate onto denser bands."}, "notes": ["evGW₀, by VASP on top of our DFT code's G₀W₀, on the structure that r²SCAN+rVV10 relaxed in our DFT code, without spin–orbit coupling or phonons. The levels in G are iterated, while the orbitals and the screening stay r²SCAN's."], "caution": "Some of these results are doubtful; see the notes after them.", "values": {"band_gap_by_evGW₀_in_eV": 0.59, "least_direct_gap_by_evGW₀_in_eV": 0.59}, "structure": {"cell": {"a": 8.87, "c": 13.137}, "sites": [["Tl", "16l", 0.146, 0.646, 0.1605], ["Pb", "4c", 0, 0, 0], ["Te", "4a", 0, 0, 0.25], ["Te", "8h", 0.3356, 0.8356, 0]], "relaxed_in": "r²SCAN+rVV10", "starting_structure": "a measured one from the Crystallography Open Database"}, "notes_on_the_results": {"notes": ["Band gap by evGW₀: 0.59 eV, direct, at Γ.", "Between the two edge states r²SCAN gives a gap of 0.39 eV, one step of GW from it gives 0.62 and evGW₀ gives 0.59.", "One step keeps only the share Z of the correction, 0.77 at the top and 0.79 at the bottom, and iterating the levels restores part of the rest.", "Convergence: the first step is our DFT code's, extrapolated in its k-mesh and basis, with a remainder that is fitted to higher cutoffs in small cells. What the cycles add to it is VASP's, on 4 k-points with the screening cut off at 100 eV. The numerical error is about ±0.08 eV, its largest part from the first step's extrapolations.", "Spin–orbit coupling on Pb, Te and Tl can narrow the gap by tenths of an eV or more where their p or d states form a band edge, above all a degenerate one. It leaves r²SCAN with a least direct gap of 0.09 eV, too narrow to rule out an inversion of the bands, so its effect isn't estimated."], "on_the_method": {"caveats": ["Spin–orbit coupling on Pb, Te and Tl can narrow the gap by tenths of an eV or more where their p or d states form a band edge, above all a degenerate one. It leaves r²SCAN with a least direct gap of 0.09 eV, too narrow to rule out an inversion of the bands, so its effect isn't estimated.", "The numerical error is about ±0.08 eV, its largest part from the first step's extrapolations."], "uncertainty_of_the_calculation": {"band gap": "0.08 eV"}}}, "run_times": {"this_calculation": ["Our DFT code, G₀W₀@r²SCAN quasiparticle energies with their ground state, 2 runs (16 atoms): 22 s (16 k-points, 1,287 bands, 100 eV screening cutoff) and 40 s (1 k-point, 2,641 bands, 165 eV screening cutoff) on 16 vCPUs (AMD EPYC).", "Our DFT code, G₀W₀@r²SCAN quasiparticle energies with their ground state, 2 runs (16 atoms): 54 s (3×3×3 k-mesh, 1,287 bands, 100 eV screening cutoff) and 5.1 min (1 k-point, 5,073 bands, 260 eV screening cutoff) on 60 vCPUs (Intel Xeon).", "Our DFT code, G₀W₀@r²SCAN quasiparticle energies with their ground state, 2 runs (16 atoms, 1 k-point): 20 s (1,287 bands, 100 eV screening cutoff) and 40 s (1,416 bands, 105 eV screening cutoff) on 4 vCPUs (Intel Xeon).", "Our DFT code, r²SCAN+rVV10 single point with band energies (16 atoms, 75 k-points, bands at 7 k-points): 7 s on 16 vCPUs (AMD EPYC).", "Our DFT code, r²SCAN single point, 2 runs (16 atoms): 7 s (16 k-points) and 11 s (75 k-points) on 4 vCPUs (AMD EPYC).", "Our DFT code, r²SCAN single point with band energies (16 atoms, 75 k-points, bands at 34 k-points): 10 s on 16 vCPUs (AMD EPYC).", "Our DFT code, r²SCAN single point with band energies, 3 runs (16 atoms): from 11 s (3×3×3 k-mesh, bands at 7 k-points) to 20 s (75 k-points, bands at 3 k-points) on 4 vCPUs, summing to 43 s.", "Our DFT code, r²SCAN+SOC single point with band energies, 2 runs (16 atoms, 3×3×3 k-mesh): 16 s (bands at 7 k-points) and 24 s (with a search for the band edges over many further k-points) on 16 vCPUs (AMD EPYC)."]}}